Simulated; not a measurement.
{"material": "amorphous HfAl₂O₅", "defect": "Nb in place of Al", "method": "These results are calculated by density functional theory, in the hybrid HSE06 unless a key names another functional. The film is modelled by 6 periodic cells, with no surface, which were chosen from 8 for a low energy and a wide gap. First the learned potential PET-MAD-S 1.6 quenched them from the melt at about 70 K/ps, with springs to keep hot anions from pairing. r²SCAN then aged each by keeping whichever of over 100 local disturbances lowered it, and r²SCAN+rVV10 relaxed it to zero stress. Plain r²SCAN then relaxed its atoms once more. Each site is a random Al atom of a cell. The film only relaxes about the defect, and isn't melted or annealed with it, so an impurity that was there during growth may be bonded otherwise. Our plane-wave PAW DFT code relaxed each charge at fixed volume and spin, first in r²SCAN (500 eV) from distorted starts and from the neighbouring charges' structures, and then in HSE06 (450 eV) from the best of those, at the k-point (¼, ¼, ¼), with Γ too for the band edges. Spin–orbit coupling and zero-point motion are left out. Charged cells have Kumagai and Oba's correction, and vertical levels that of Gake et al., both in our own code, with the film's dielectric constants from perturbation theory in r²SCAN, at Γ in one to three of its cells.", "known_error": "In our tests, mostly on vacancies, H and main-group guests in oxides and nitrides, a site's thermodynamic level in HSE06 moved by 0.05 eV in VASP at the same structures (root mean square), by 0.2 in a cell four times as large, and by 0.2 with 60% more starts, which moved a mean of six sites by 0.1. Most hardly moved, and a few by 1 eV or more. Those starts moved HSE06's vertical levels by 0.4 eV, and formation energies in both HSE06 and r²SCAN by 0.2, apart from two sites in Si₃N₄. Where we compared them, HSE06's gaps of such cells lay from about 1.5 eV under measured ones (SiO₂ and AlN) to about 1 over (Nb₂O₅), so whether a level near an edge is in a real film's gap isn't settled.", "check_against_measurements": "In HSE06, eleven vertical levels in amorphous oxides were 0.9 eV from measured absorption, photoemission and detrapping energies (root mean square), which misses our bar of 0.6, though an absorption also has the attraction that these leave out. The error in a change was 1.2 eV, against 2.1 for predicting none. HSE06's thermodynamic levels in two silicate glasses failed against redox potentials in melts: under 80% of pairs were in order, and changes were worse than predicting none. A melt compensates each charge and these cells don't, and the errors follow the defect's charge, by about 1 eV for each unit.", "definitions": "A level is the Fermi level at which two relaxed charges are equal in energy, whatever barrier lies between them. A vertical level keeps the atoms of its first charge, and has no attraction between electron and hole. Each method's edges are its own highest filled and lowest empty levels of the same cell with nothing added. They can be tail states, and they and the film's own traps can lie on the miscoordinated atoms that a fast quench leaves. U is the level at which a charge gains an electron less that at which it loses one. It is given only at sites where every carrier is on or beside the defect, and the spin on the Nb changes in both steps with no bond between anions made or broken, so its mean needn't be the difference of the mean levels. A carrier counts as spread if under about half of it lies in a sphere of 15 atoms' volume. So small a cell can't hold a shallow, hydrogen-like state. A state with no unpaired electron is spin-restricted. Each method has its own state of each charge, which is the lowest that it found, except that one with a spread carrier has to be 0.7 eV lower to count, and one with a carrier trapped elsewhere 0.5 eV. Charges that weren't tried can be lower, as the film itself can trap further carriers. A bond is any contact within 0.45 Å of the covalent radii's sum that no third atom bridges at over 80°. Formation energies have the Fermi level at the method's own valence edge, and exchange atoms with bcc Nb and fcc Al. They leave out what the glass itself gained, where undoing the defect shows a gain. If the Nb held all the change, its formal valence would be the charge plus 3. An atom's spin or share is that in its Voronoi cell.", "charges_tried": ["+2", "+1", "0", "−1"], "site": "5 of 6", "place_angstrom": [3.46, 7.29, 4.1], "bonds_of_the_Al_that_was_there_in_r2scan": "O at 1.76, O at 1.77, O at 1.78, O at 1.79, O at 2.07 Å", "the_host_cells_atoms_by_number_of_bonds_in_r2scan": {"Al": {"4": 15, "5": 12, "6": 1}, "Hf": {"5": 1, "6": 10, "7": 3}, "O": {"2": 6, "3": 56, "4": 8}}, "structure_before_relaxing_made_from_the_r2scan_host": {"lattice_angstrom": [[10.618, 0.159, -0.004], [0.159, 11.308, 0.23], [-0.005, 0.229, 10.898]], "positions_angstrom": {"Al1": [0.99, 9.96, 5.15], "Al2": [2.52, 11.26, 3.13], "Al3": [4.6, 9.72, 4.42], "Al4": [9.24, 10.96, 9.61], "Al5": [4.25, 2.27, 3.97], "Al6": [3.45, 5.4, 7.94], "Al7": [0.37, 10.29, 1.71], "Al8": [7.95, 9.86, 1.03], "Al9": [1.33, 5.86, 6.26], "Al10": [2.02, 4.98, 10.68], "Al11": [8.77, 0.58, 6.3], "Al12": [4.76, 6.37, 10.6], "Al13": [8.96, 1.45, 0.62], "Al14": [5.3, 5.09, 2.77], "Al15": [1.32, 0.73, 10.4], "Al16": [6.18, 1.04, 2.01], "Al17": [0.28, 8.64, 10.12], "Al18": [4.34, 3.21, 1.13], "Al19": [1.11, 1.17, 5.49], "Al20": [1.08, 3.37, 8.15], "Al21": [9.32, 8.65, 3.55], "Al22": [3.36, 9.65, 9.55], "Al23": [10.14, 5.83, 8.77], "Al24": [6.49, 0.38, 4.96], "Al25": [2.28, 7.64, 0.85], "Al26": [2.99, 8.5, 6.92], "Al27": [2.62, 1.19, 8.22], "Hf28": [7.99, 7.47, 10.2], "Hf29": [9.93, 8.75, 7.07], "Hf30": [6.82, 5.94, 7.63], "Hf31": [9.13, 1.92, 3.62], "Hf32": [6.51, 9.34, 7.4], "Hf33": [1.32, 2.82, 2.35], "Hf34": [6.52, 7.05, 4.59], "Hf35": [5.72, 0.67, 9.84], "Hf36": [5.57, 2.73, 7.17], "Hf37": [8.48, 2.88, 8.6], "Hf38": [5.12, 9.12, 1.51], "Hf39": [1.18, 5.87, 3.1], "Hf40": [9.1, 4.32, 5.71], "Hf41": [8.8, 5.41, 2.33], "O42": [9.84, 7.03, 2.91], "O43": [-0.4, 8.75, 5.03], "O44": [10.76, 5.18, 5.09], "O45": [4.16, 9.29, 8.01], "O46": [4.97, 4.94, 0.99], "O47": [6.89, 5.74, 3.03], "O48": [3.45, 5.52, 9.72], "O49": [10.42, 11.64, 10.9], "O50": [6.49, 10.65, 1.79], "O51": [8.18, 5.79, 0.59], "O52": [8.33, 10.14, 6.82], "O53": [2.52, 7.51, 2.63], "O54": [5.89, 7.5, 6.52], "O55": [1.64, 2.17, 9.41], "O56": [6.76, 1.24, 6.45], "O57": [10.59, 6.75, 7.27], "O58": [5.05, 4.78, 7.62], "O59": [10.23, 1.65, 1.87], "O60": [4.64, 5.96, 4.13], "O61": [2.31, 4.28, 3.22], "O62": [3.49, 8.68, 5.24], "O63": [6.07, 6.77, 9.51], "O64": [2.81, 6.82, 7.22], "O65": [4.97, 3.37, 2.82], "O66": [10.62, 11.42, 5.97], "O67": [7.7, 8.43, 4.06], "O68": [5.77, 10.23, 5.6], "O69": [8.99, 0.97, 8.14], "O70": [7.84, 5.96, 5.76], "O71": [7.95, 7.96, 8.06], "O72": [8.13, 0.37, 4.42], "O73": [9.1, 2.97, 10.39], "O74": [4.14, 7.57, 0.55], "O75": [10.39, 9.83, 8.73], "O76": [0.83, 8.78, 0.91], "O77": [2.26, -0.05, 4.84], "O78": [2.14, 8.4, 9.92], "O79": [8.38, 5.52, 8.87], "O80": [8.55, 3.84, 3.77], "O81": [9.14, 2.3, 5.74], "O82": [1.06, 10.2, 3.36], "O83": [5.16, 8.28, 3.45], "O84": [6.88, 8.38, 0.8], "O85": [0.81, 4.68, 9.48], "O86": [9.29, 9.92, 2.24], "O87": [1.63, 1.9, 6.98], "O88": [1.64, 6.0, 0.91], "O89": [4.33, 1.43, 8.38], "O90": [7.76, 1.75, 1.97], "O91": [5.18, 1.71, 0.68], "O92": [10.57, 4.48, 2.12], "O93": [4.48, 10.43, 10.74], "O94": [1.75, 0.12, 1.15], "O95": [4.0, 10.35, 2.89], "O96": [7.82, 0.41, 10.65], "O97": [10.08, 7.26, 9.83], "O98": [0.55, 2.11, 4.11], "O99": [2.31, 11.07, 9.36], "O100": [10.04, 3.94, 7.63], "O101": [2.12, 4.47, 7.22], "O102": [8.93, 9.39, 10.57], "O103": [7.35, 3.9, 7.08], "O104": [2.63, 3.32, 0.68], "O105": [5.53, 1.03, 3.66], "O106": [4.38, 2.61, 5.63], "O107": [2.01, 6.57, 4.81], "O108": [2.95, 1.66, 2.95], "O109": [6.58, 10.49, 9.0], "O110": [6.56, 2.34, 9.05], "O111": [1.36, 9.09, 6.71], "Nb112": [3.46, 7.29, 4.1]}}, "gap_in_hse06_ev": 5.74, "gap_in_r2scan_ev": 4.64, "levels": [{"charges": "+2/+1", "above_valence_edge_in_hse06_ev": 3.49, "below_conduction_edge_in_hse06_ev": 2.25, "above_valence_edge_in_r2scan_ev": 2.76}, {"charges": "+1/0", "above_valence_edge_in_hse06_ev": 3.99, "below_conduction_edge_in_hse06_ev": 1.75, "above_valence_edge_in_r2scan_ev": 3.06}, {"charges": "0/−1", "above_valence_edge_in_hse06_ev": 4.76, "below_conduction_edge_in_hse06_ev": 0.98, "above_valence_edge_in_r2scan_ev": 3.93}], "vertical_levels": [{"from_charge": "+2", "to_charge": "+1", "above_valence_edge_in_hse06_ev": 4.69, "below_conduction_edge_in_hse06_ev": 1.05}, {"from_charge": "+1", "to_charge": "+2", "above_valence_edge_in_hse06_ev": 2.3, "below_conduction_edge_in_hse06_ev": 3.44}, {"from_charge": "+1", "to_charge": "0", "above_valence_edge_in_hse06_ev": 5.69, "below_conduction_edge_in_hse06_ev": 0.05}, {"from_charge": "0", "to_charge": "+1", "above_valence_edge_in_hse06_ev": 2.48, "below_conduction_edge_in_hse06_ev": 3.26}, {"from_charge": "0", "to_charge": "−1", "above_valence_edge_in_hse06_ev": 5.8, "below_conduction_edge_in_hse06_ev": -0.06, "notes_on_hse06": ["Here it lies within the conduction band."]}], "u_by_charge_in_hse06_ev": {"+1": 0.51, "0": 0.77}, "states_in_hse06": [{"charge": "+2", "unpaired_electrons": 0, "lowest_of_the_charges_tried_at_fermi_levels": "below 3.49 eV", "formation_energy_in_r2scan_ev": -2.3, "correction_included_in_hse06_ev": 0.97, "bonds_of_the_added_Nb": "O at 1.84, O at 1.87, O at 1.90, O at 1.91, O at 1.96 Å", "other_minima": [{"uncorrected_energy_over_this_in_hse06_ev": 0.32, "unpaired_electrons": 0}], "unpaired_electrons_tried_in_either_method": [0], "starts": {"HSE06": 2, "r²SCAN": 10}, "largest_force_ev_per_angstrom": 0.028, "relaxed_positions_of_atoms_that_moved_over_0.15_angstrom": {"Al2": [2.56, 11.25, 2.93], "Al3": [4.12, 10.33, 4.86], "Al26": [2.92, 8.48, 7.07], "O60": [4.59, 5.77, 4.26], "O62": [3.56, 8.74, 5.38], "O68": [5.63, 10.37, 5.73], "O77": [2.44, -0.07, 4.95], "O83": [5.15, 7.96, 3.25], "O94": [1.79, 0.0, 1.05], "O95": [3.99, 10.23, 3.08], "O107": [1.87, 6.68, 4.82]}}, {"charge": "+1", "unpaired_electrons": 1, "carriers": "on or beside the defect", "lowest_of_the_charges_tried_at_fermi_levels": "above 3.49 eV and below 3.99 eV", "formation_energy_in_r2scan_ev": 0.47, "correction_included_in_hse06_ev": 0.34, "bonds_of_the_added_Nb": "O at 1.88, O at 1.93, O at 1.97, O at 1.98, O at 2.06 Å", "atoms_with_most_spin": [{"atom": "Nb112", "spin": 0.7}], "other_minima": [{"uncorrected_energy_over_this_in_hse06_ev": 0.11, "unpaired_electrons": 1}], "unpaired_electrons_tried_in_either_method": [1], "starts": {"HSE06": 2, "r²SCAN": 10}, "largest_force_ev_per_angstrom": 0.053, "relaxed_positions_of_atoms_that_moved_over_0.15_angstrom": {"Al2": [2.57, 11.26, 2.94], "Al3": [4.12, 10.28, 4.84], "O60": [4.68, 5.68, 4.26], "O67": [7.68, 8.57, 4.12], "O68": [5.64, 10.36, 5.72], "O77": [2.45, -0.07, 4.95], "O83": [5.21, 7.97, 3.23], "O94": [1.79, 0.0, 1.05], "O95": [4.0, 10.26, 3.06], "O107": [1.75, 6.74, 4.85], "Nb112": [3.55, 7.18, 4.17]}}, {"charge": "0", "unpaired_electrons": 0, "carriers": "on or beside the defect", "lowest_of_the_charges_tried_at_fermi_levels": "above 3.99 eV and below 4.76 eV", "formation_energy_in_r2scan_ev": 3.53, "bonds_of_the_added_Nb": "O at 1.91, O at 1.96, O at 2.03, O at 2.05, O at 2.10 Å", "other_minima": [{"uncorrected_energy_over_this_in_hse06_ev": 0.47, "unpaired_electrons": 2}], "unpaired_electrons_tried_in_either_method": [0, 2], "starts": {"HSE06": 2, "r²SCAN": 17}, "largest_force_ev_per_angstrom": 0.037, "relaxed_positions_of_atoms_that_moved_over_0.15_angstrom": {"Al2": [2.67, 11.17, 2.9], "Al3": [4.07, 10.29, 4.96], "Al5": [4.23, 2.44, 3.89], "Al12": [4.74, 6.45, 10.46], "Al14": [5.33, 5.34, 2.62], "Al17": [0.14, 8.67, 10.15], "Al18": [4.42, 3.33, 1.06], "Al22": [3.42, 9.52, 9.63], "Al25": [2.25, 7.77, 0.72], "Hf39": [1.18, 5.7, 3.23], "O46": [5.03, 5.05, 0.85], "O47": [6.99, 5.52, 3.17], "O53": [3.03, 8.38, 2.21], "O59": [10.31, 1.46, 1.88], "O60": [4.6, 5.84, 4.29], "O61": [2.26, 4.09, 3.41], "O65": [4.88, 3.59, 2.75], "O67": [7.54, 8.45, 3.92], "O68": [5.62, 10.44, 5.76], "O74": [4.09, 7.8, 0.03], "O77": [2.41, -0.1, 5.07], "O78": [1.95, 8.48, 9.86], "O80": [8.73, 3.77, 3.77], "O83": [5.25, 7.31, 2.6], "O88": [1.84, 6.09, 1.06], "O94": [1.82, -0.04, 1.04], "O95": [4.19, 10.33, 3.2], "O105": [5.58, 1.23, 3.64], "O107": [1.85, 6.77, 4.81], "Nb112": [3.51, 7.33, 3.79]}}, {"charge": "−1", "unpaired_electrons": 1, "carriers": "on or beside the defect", "lowest_of_the_charges_tried_at_fermi_levels": "above 4.76 eV", "formation_energy_in_r2scan_ev": 7.45, "correction_included_in_hse06_ev": -0.07, "bonds_of_the_added_Nb": "O at 1.91, O at 1.98, O at 2.02, O at 2.12, O at 2.21 Å", "atoms_with_most_spin": [{"atom": "Nb112", "spin": 0.34}, {"atom": "Al14", "spin": 0.28, "from_the_added_atom_angstrom": 2.8, "bonds": "O at 1.76, O at 1.78, O at 1.86, O at 1.86 Å"}], "unpaired_electrons_tried_in_either_method": [1, 3], "starts": {"HSE06": 1, "r²SCAN": 14}, "largest_force_ev_per_angstrom": 0.02, "relaxed_positions_of_atoms_that_moved_over_0.15_angstrom": {"Al5": [4.2, 2.44, 3.93], "Al7": [0.3, 10.44, 1.77], "Al14": [5.27, 5.23, 2.62], "Al25": [2.26, 7.78, 0.75], "Hf33": [1.32, 2.59, 2.24], "Hf39": [1.21, 5.6, 3.13], "O46": [5.07, 4.94, 0.79], "O53": [3.1, 8.32, 2.22], "O59": [10.12, 1.27, 1.91], "O60": [4.8, 5.81, 4.32], "O61": [2.23, 3.97, 3.35], "O64": [2.85, 6.79, 7.07], "O65": [4.9, 3.51, 2.73], "O67": [7.86, 8.38, 4.14], "O74": [4.13, 7.74, 0.06], "O78": [2.0, 8.44, 9.86], "O83": [5.37, 8.33, 3.5], "O88": [1.73, 6.1, 1.0], "O92": [10.6, 4.29, 1.96], "O94": [1.75, 0.31, 1.17], "O95": [4.16, 10.49, 3.0], "O98": [0.48, 1.98, 4.02], "O105": [5.55, 1.22, 3.68], "O107": [1.85, 6.65, 4.72], "Nb112": [3.53, 7.15, 3.81]}}]}